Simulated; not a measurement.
{"formula": "Ca6TaO8", "space_group": "Fm-3m", "property": "plasma frequency and Fermi velocity", "method": {"name": "r²SCAN", "program": "The DFT code and BoltzTraP2 26.3.1", "known_error": "In our tests on 28 metals, its plasma frequencies missed the measured ones by 13% in the median and were mostly too high, most of all in the magnets Fe and FeSn, at 1.7 and 2.6 times the measured."}, "notes": ["BoltzTraP2 interpolated the bands from 45 irreducible k-points. The sums over the Fermi surface are at 300 K, without spin–orbit coupling. The plasma frequency is Drude's, unscreened. All electrons are taken to have one mean free path λ, which isn't calculated. Correlations that make electrons heavier are left out.", "These are the figures of the magnetic order that is given, and can change much with that order.", "The remaining notes are on the crystal's structure and ground state.", "Without a U, r²SCAN can turn an insulating oxide or halide with moments into a metal.", "r²SCAN can give a metal moments that are too large, or that the real one lacks, and can choose the wrong order."], "caution": "The crystal's structure or ground state is in some doubt; see the notes after the results.", "structure": {"cell": {"a": 9.482}, "sites": [["Ca", "24d", 0, 0.25, 0.25], ["Ta", "4a", 0, 0, 0], ["O", "8c", 0.25, 0.25, 0.25], ["O", "24e", 0.2162, 0, 0]], "relaxed_in": "r²SCAN", "starting_structure": "a calculated one from the Alexandria database"}, "values": {"plasma_frequency_eV": 2.08, "rms_fermi_velocity_1e5_m_per_s": 2.73, "resistivity_times_mean_free_path_1e-16_ohm_m2": 32.2, "spin_polarisation_of_current_percent": 12}, "ground_state": {"method": "r²SCAN", "program": "dft", "energy_above_hull_meV_per_atom": 77, "magnetic_order": "ferromagnetic", "kind_of_order_is_decided_in_this_method": false}, "notes_on_the_results": {"notes": ["The mean plasma frequency is 1.56 eV for the majority spin and 1.37 eV for the minority spin, which add in squares. In these sums the two spins have 0.19 and 0.12 states per eV and atom, with root-mean-square velocities of 2.63 and 2.88 × 10⁵ m/s. With one relaxation time, the current's spin polarisation is 12%, in favour of the majority spin.", "The remaining notes are on the crystal's structure and ground state.", "The magnetic order is undecided, since the lowest states are too close to rank with confidence.", "The ground state's Fermi level lies about 0.4 eV above a gap of about 4.5 eV, with 1 electron between them for every 15 atoms."]}, "run_times": {"this_property": ["r²SCAN single point with band energies, 3 runs (15 atoms, 432 k-points, spin-polarised): from 8 s (bands at 20 k-points) to 46 s (bands at 320 k-points) on 16 vCPUs (AMD EPYC), summing to 68 s.", "BoltzTraP2, band interpolation and Boltzmann transport, 2 runs (15 atoms, 8 bands): 4 s (20 irreducible k-points) and 4 s (45 irreducible k-points) on 4 vCPUs (Intel Xeon).", "Together these used 19 vCPU-minutes."]}}